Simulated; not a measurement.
{"formula": "Au2CuAl", "space_group": "I-4m2", "property": "Bader charges", "method": {"name": "r²SCAN, with Bader's analysis of the density", "program": "our DFT code", "known_error": "In our tests on over 100 crystals, our DFT code's and VASP's mean charges of an element differed by 0.01 e in the median, and by about 0.3 e at most, in perchlorates, where our DFT code's match a calculation with all the electrons."}, "notes": ["Sites are numbered by element in the order of the structure's list, and are given only where an element's atoms differ by 0.05 e or more.", "A Bader charge is not an oxidation state: in a salt it's usually smaller, and in an alloy it also counts how the atoms share the space.", "Our own script averages the atoms' charges, and gives any maximum of the density on a bond between two like atoms of a non-metal or metalloid to those atoms.", "Electrons between the atoms, as in an electride, count as an atom's unless the density has a maximum there.", "The values leave out spin–orbit coupling."], "structure": {"cell": {"a": 3.818, "c": 8.312}, "sites": [["Au", "2a", 0, 0, 0], ["Au", "2c", 0, 0.5, 0.25], ["Cu", "2b", 0, 0, 0.5], ["Al", "2d", 0, 0.5, 0.75]], "relaxed_in": "r²SCAN", "starting_structure": "a calculated one from the Alexandria database"}, "values": {"mean_charges_e": {"Au": -0.98, "Cu": 0.16, "Al": 1.79}, "charges_of_unlike_sites_e": {"Au1": -0.86, "Au2": -1.1}, "mean_basin_volumes_Å3": {"Au": 20.7, "Cu": 12.0, "Al": 7.2}}, "ground_state": {"method": "r²SCAN", "program": "our DFT code", "energy_above_hull_meV_per_atom": 18, "magnetic_order": "none"}, "notes_on_the_results": {"notes": ["The remaining notes are on the crystal's structure and ground state.", "The crystal lies 18 meV per atom above another structure of this formula, one from the Materials Project in space group Fm-3m."]}, "run_times": {"this_property": ["Our DFT code, r²SCAN single point with Bader charges (4 atoms, 3,888 k-points): 31 s on 4 vCPUs (AMD EPYC)."]}}